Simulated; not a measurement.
{"series": "F adatoms on metals' hcp (10-10) faces", "what_changes": "the substrate's metal", "about": "These values are gathered from the members' own records, and the series may have further members that aren't given here. A pair of members is compared in the methods that have both. The methods disagree on it if two put it in opposite orders, each by more than any stated margin, and it's otherwise too close to tell if one is within that margin. Signs are counted likewise. A percentage is null where the mean size is within the margin. Agreement between methods doesn't show that they're right.", "quantities": [{"quantity": "barrier for hopping, in the easiest direction, in eV", "methods_and_checks": ["Plane-wave PAW in the DFT code. Sites and paths were searched on a learned potential that was corrected to each member's first method, and were converged in every semilocal one, while any hybrid's values are single points. A barrier for hopping is the highest saddle on the lowest route that was found from the adatom's lowest site to a copy of it, less that site's energy. On flat faces, mostly of metals, r²SCAN+rVV10's barriers have a median error of 26% against 87 measurements, which misses our mark of 20%."], "members": [{"member": "Co(10-10)", "RPBE": 0.264, "r²SCAN+rVV10": 0.463}, {"member": "Ru(10-10)", "note": "Its own record lists a doubt.", "PBEsol": 0.114, "r²SCAN+rVV10": 0.154, "RPBE": 0.044}], "agreement": {"margin": 0.02, "r²SCAN+rVV10 against RPBE": {"on_each_member's_sign": {"agree": 2, "disagree": 0}, "on_each_pair's_order": {"agree": 1, "disagree": 0}, "mean_difference": 0.154, "mean_absolute_difference_as_percent_of_the_mean_size": 100.3, "mean_absolute_difference_in_changes_between_members_as_percent_of_their_mean_size": 40.5}}}, {"quantity": "barrier for hopping, in any other direction, in eV", "methods_and_checks": ["Plane-wave PAW in the DFT code. Sites and paths were searched on a learned potential that was corrected to each member's first method, and were converged in every semilocal one, while any hybrid's values are single points. A barrier for hopping is the highest saddle on the lowest route that was found from the adatom's lowest site to a copy of it, less that site's energy. On flat faces, mostly of metals, r²SCAN+rVV10's barriers have a median error of 26% against 87 measurements, which misses our mark of 20%."], "members": [{"member": "Co(10-10)", "RPBE": 0.575, "r²SCAN+rVV10": 0.566}, {"member": "Ru(10-10)", "note": "Its own record lists a doubt.", "PBEsol": 0.628, "r²SCAN+rVV10": 0.579, "RPBE": 0.602}], "agreement": {"margin": 0.02, "r²SCAN+rVV10 against RPBE": {"on_each_member's_sign": {"agree": 2, "disagree": 0}, "on_each_pair's_order": {"agree": 0, "disagree": 0, "too_close_to_tell": 1}, "mean_difference": -0.016, "mean_absolute_difference_as_percent_of_the_mean_size": 2.7, "mean_absolute_difference_in_changes_between_members_as_percent_of_their_mean_size": 51.9}}}, {"quantity": "adsorption energy, in eV", "methods_and_checks": ["Plane-wave PAW in the DFT code. Sites and paths were searched on a learned potential that was corrected to each member's first method, and were converged in every semilocal one, while any hybrid's values are single points. An adsorption energy is from the clean slab and the free atom, and is negative where the atom binds. Against 26 measured adsorption energies of metal atoms, nearly all on metals, r²SCAN+rVV10's median error is 26% (0.53 eV; always guessing the measured median gives 15%), and it binds too strongly in 21. That misses our mark of 10%."], "members": [{"member": "Co(10-10)", "RPBE": -4.199, "r²SCAN+rVV10": -4.708}, {"member": "Ru(10-10)", "note": "Its own record lists a doubt.", "PBEsol": -4.696, "r²SCAN+rVV10": -4.417, "RPBE": -4.039}], "agreement": {"margin": 0.02, "all methods": {"on_each_member's_sign": {"agree": 2, "disagree": 0}, "on_each_pair's_order": {"agree": 1, "disagree": 0}}, "r²SCAN+rVV10 against RPBE": {"on_each_member's_sign": {"agree": 2, "disagree": 0}, "on_each_pair's_order": {"agree": 1, "disagree": 0}, "mean_difference": -0.444, "mean_absolute_difference_as_percent_of_the_mean_size": 10.8, "mean_absolute_difference_in_changes_between_members_as_percent_of_their_mean_size": 81.9}}}]}